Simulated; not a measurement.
{"film": "amorphous In₂O₃ (in cells of 150 atoms)", "defect": "an oxygen vacancy", "series": "Oxygen vacancies in amorphous In₂O₃ (in cells of 150 atoms), from site to site", "method": "Plane-wave PAW DFT in our DFT code, at the one k-point (¼, ¼, ¼) and at the film's own fixed lattice. r²SCAN found the structures, with the middle of a smooth cutoff at 330 eV in the searches and then at 540 eV. HSE06, DD-PBE0 and HISS are single points at those structures, at 510 eV. DD-PBE0 has 1/ε∞ = 0.238 of exact exchange, by the film's calculated ε∞, and HISS is a double range-separated hybrid. An even number of electrons was relaxed without spin, and then tested for a lower magnetic state in r²SCAN, but in the hybrids only at saddles with a narrow gap. \"HSE06, relaxed\" is no single point, but has each structure converged again in HSE06. At each charge DFT relaxed starting structures about the site, and for a full shell that stayed there a learned potential proposed more. The lowest form at the site was taken, which needn't be the lowest in the cell. Where hops were searched, it then settled, step by step, into any lower minimum that it reaches with its electrons kept, either over less than 0.2 eV or, if that minimum is no hop away, by a way no higher than its lowest hop. Values are for the settled form unless they say otherwise. A vacancy lies at that O site of the perfect film which is left over when all O are matched to those by the least movement, so it can move while trapped electrons stay on some of the same metals. An ionised one often settles at another site, and its main level then includes that move. Annealing, which wasn't done, would let an ionised one find lower sites and the glass close up further about it, and so raise its levels. Where no other start held two electrons, some moved metals or an O by 1 to 3 Å to make room for them, and how fast such a form arises is unknown. A formation energy has the Fermi level at the conduction edge, counts O from ½O₂ and H from ½H₂ at rest, and has Kumagai and Oba's correction for a charge's images. A level (q/q′) is the Fermi level at which those charges tie. Levels are counted from the same method's conduction edge in the perfect cell, with its atoms at rest, so a negative one is in the gap and a positive one in the band. That edge is at Γ, from a 2×2×2 mesh. Electrons that spread over more than a quarter of the atoms are the band's, and give no value. Atoms' shares and charges, lengths and harmonic wavenumbers are r²SCAN's. A free energy adds the ideal gas and three modes for each atom that comes or goes, and no other change in the film's vibrations or edges. To see whether the glass itself had relaxed, each full shell's form was undone, with any missing O put back in the best of up to 25 holes. A form one hop away wasn't, and may include such a gain. It's the end of one of the lowest few hops, and others may end lower. A metal counts as bonded to O and to H within 2.65 and 2.45 Å for In. A bond to O is broken or made if it passes that by 0.15 Å on both sides. Coordinates are in Å from the O, the vacant site, the H or the middle of two H.", "film's_making": "The film is modelled by 6 cubic and periodic cells of 150 atoms, with no surface and no hydrogen of their own. They're fully oxidised (In at +3), so no cation dopes them, and they have no carriers. A learned potential cooled each from a melt, at 30 K/ps from 1,900 to 700 K, at no pressure. 6 more of this film's cells were dropped for beginning to crystallise. r²SCAN relaxed the cells to zero pressure, though a cube keeps a shear stress, mostly of 1 to 2 GPa, and aged them: it put a vacancy (neutral, and +2) or a proton at each O, or a hydride beside each metal atom, relaxed, undid that and relaxed again, and kept forms that were over 0.04 eV lower with no O–O or metal–metal bond. A wider search can still find lower ones. A sputtered or ALD film isn't made so, and its structure may differ.", "known_errors": "A random sample of defects was repeated, across some tens of amorphous oxides of In or Sn with various other cations. At the same structures, 34 r²SCAN levels differed in VASP by 0.03 eV, and 70 formation energies by 0.05 (root mean squares; 2 and 4% of the gap). From each method's conduction edge, 136 levels lay on average 0.53 eV higher in r²SCAN than in the RPA with G₀W₀'s edge, and 0.38 higher in HSE06 (20 and 14% of G₀W₀'s gap). DD-PBE0's and HISS's differed from the RPA's by 2 and 4% of it (root mean squares), though their gaps are 19 and 23% wider. None of those was a one-electron level, or that of a hydroxyl's own search. The following tests are of the same methods in amorphous In–Ga–Zn oxides, and not in this film. At 34 sites r²SCAN's search was repeated with twice the effort and another seed. Of their 60 forms, 49 kept their energy within 0.05 eV. Seven came out lower, by up to 0.4 eV (about 30% of r²SCAN's gap), and four higher, by up to 0.75. Forms in five compositions were relaxed again in cells eight times as large, in r²SCAN at the lower cutoff and with no new search. Some bare vacancies then gave their electrons to the band, and fell by 0.4 to 1.5 eV (30% of r²SCAN's gap or more), so the small cell can hold forms that a film wouldn't. They were all three neutral ones whose filled level lay within 0.3 eV of the conduction edge, three of 13 from there to 0.7, and seven of nine at +1 within 0.6, but none of 13 deeper forms. With electrons kept at the defect, 39 levels moved by 0.05 eV (root mean square; 4% of that gap), and 81 formation energies by 0.06, but 20 others, in which more than five atoms move over 0.5 Å, by 0.18 (15%). Where the ionised vacancy barely stays at its site, how far it settles depends on the search. ", "lab_check": "Nothing that this method gives for defects in this film has been checked against measurements. Against six measured amorphous oxides with Sn or Mg, HSE06's gaps were on average 31% too narrow, and HISS's and DD-PBE0's 12 and 15% off (root mean squares). What follows is of the same method in oxides of In, Ga and Zn alone. We found no measured thermodynamic level or formation energy of this defect in an amorphous film, so those and their trends with composition are unchecked. In crystalline ZnO, each method makes the vacancy deep, with no stable +1 charge, as is observed. Its filled level's depth there was 32% (1.0 eV) less than its absorption peak's energy in HSE06, which misses our bar of 0.8 eV, and 9 to 11% less in DD-PBE0 and HISS. With no bar set, 53 neutral vacancies' filled levels in amorphous InGaZnO₄ were compared with the mean optical depths of states in two sorts of transistor, which were put down to vacancies only by comparison with DFT. On average HSE06's were 17 and 31% too shallow, DD-PBE0's 36 and 13% too deep, and HISS's within 15%. HSE06's gap of amorphous InGaZnO₄ is 21% under measured ones, and DD-PBE0's and HISS's are 8 to 9% over.", "cell": {"atoms": "In60 O90", "side_Å": 12.49, "film's_density_g/cm³": 7.01}, "site": "cell 1, site 76 (In4), an O that was chosen at random, apart from its cell's others", "that_O_in_the_perfect_film": {"its_metals_(and_how_many_O_each_has)": "In at 2.13 Å (5 O), In at 2.18 Å (6 O), In at 2.28 Å (6 O), In at 2.44 Å (5 O)", "Bader_charge_e": -1.32, "electron's_potential_energy_over_the_mean_at_O_eV": 0.27, "atoms_within_3.5_Å_xyz": "O 0.00 0.00 0.00; In 0.45 0.26 2.06; In 0.30 -1.01 -1.91; In 1.26 1.77 -0.69; In -1.33 -1.88 0.80; O -1.41 -2.08 -1.21; O -1.55 -0.52 2.35; O 1.67 1.87 1.41; O 1.90 0.24 -2.27; O -1.34 0.21 -2.75; O -0.52 3.04 -0.39; O 1.43 -2.70 -0.69; O 2.20 -0.91 2.04"}, "cell's_gap_eV": {"r²SCAN": 0.83, "HSE06": 1.78, "DD-PBE0": 2.35, "HISS": 2.74, "HSE06, relaxed": 1.85}, "calculated_static_permittivity_in_the_correction": 16.6, "charges": [{"charge": "+2", "starting_structures": "25", "film's_change": {"furthest_move": "O by 1.14 Å", "move_over_0.5_Å": "2 O and 1 In", "bonds_broken": "3 In–O", "bonds_made": "2 In–O"}, "atoms_within_3.5_Å_xyz": "O -1.42 -0.08 1.31; In 0.45 0.21 2.15; In 0.37 -1.05 -1.97; O -1.29 -1.98 -1.03; O 1.54 1.78 1.26; O 1.82 0.38 -2.00; In -1.54 -2.14 1.04; In 1.54 2.31 -0.82; O -1.28 0.20 -2.70; O 2.17 -0.90 1.99; O 1.48 -2.63 -0.71; O -0.46 3.14 -0.46; In -3.00 -0.71 -1.58", "formation_energy_eV": {"r²SCAN": 1.55, "HSE06": 1.44, "DD-PBE0": 1.97, "HISS": 2.5, "HSE06, relaxed": 1.55}, "of_which_the_images'_correction_in_r²SCAN_eV": 0.28, "a_lower_form_one_hop_away": {"hop": "the vacancy moves", "barrier_in_r²SCAN_eV": 0.34, "formation_energy_eV": {"r²SCAN": 1.41, "HSE06": 1.37, "DD-PBE0": 1.89, "HISS": 2.46, "HSE06, relaxed": 1.47}}, "to_add_for_a_free_energy_eV": {"for its O, against 0.2 bar of O₂": {"100 °C": -0.37}}}, {"charge": "+1", "starting_structures": "1, of which 1 gave electrons to the conduction band", "no_form": "r²SCAN found none here, and the hybrids weren't tried."}, {"charge": "0", "starting_structures": "53, of which 48 gave electrons to the conduction band and 5 went to another place or bonding", "no_form": "r²SCAN found none here, and the hybrids weren't tried."}], "level_(+2/0)_from_the_conduction_edge_eV": "None was found: in r²SCAN no starting structure held further electrons at the defect while that stayed at its site, so there it's a shallow donor.", "note_on_the_runs": "A run of rough relaxations has up to four, with the time of all and the steps of the longest.", "run_times": ["rough r²SCAN relaxations of a search, in our DFT code, 25 runs (149 to 150 atoms): 38 to 988 s each on 4 vCPUs (AMD EPYC, Intel Xeon).", "relaxations with a learned potential, and not DFT (149 atoms): 5 s on one shared H100.", "r²SCAN relaxation and single point, in our DFT code, 2 runs (149 to 150 atoms): 124 to 252 s each on 8 vCPUs (AMD EPYC, Intel Xeon).", "single points in HSE06, DD-PBE0, HISS, with the search for lower states, in our DFT code (149 atoms): 768 s on 16 vCPUs (AMD EPYC).", "HSE06 relaxation and single point, in our DFT code (149 atoms): 528 s on 16 vCPUs (AMD EPYC).", "the molecule O₂ in each method, in our DFT code (2 atoms): 202 s on 8 vCPUs (AMD EPYC).", "r²SCAN force constants by finite differences, in our DFT code (150 atoms): 145 s on 8 vCPUs (AMD EPYC).", "single points in HSE06, DD-PBE0, HISS, with the search for lower states, in our DFT code (150 atoms): 57 s on one H100.", "HSE06 relaxation and single point, in our DFT code (150 atoms): 25 s on one H100.", "single points in r²SCAN, HSE06, DD-PBE0, HISS, with the search for lower states, in our DFT code (150 atoms): 1,943 s on 32 vCPUs (AMD EPYC).", "single points in HSE06, with the search for lower states, in our DFT code (150 atoms): 764 s on 32 vCPUs (AMD EPYC)."]}